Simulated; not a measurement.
{"formula": "SrPd2", "space_group": "Fd-3m", "property": "surface energy and work function", "of": {"face": "(1 1 1)", "terminations": ["Pd, with Sr at 0.57 Å beneath it as cut", "Sr, with 3 Pd at 1.70 Å beneath it as cut"]}, "method": {"name": "r²SCAN on a slab", "program": "dft", "known_error": "In our r²SCAN tests, work functions were 0.2 eV too low on average and up to 0.7 (37 faces of 16 crystals), and five elements' mean surface energies within 21% of measurement; compounds' are untested."}, "notes": ["The surface stress is rough: in our test on one face of a metal, it went from 0.8 to 1.9 N/m with the mesh and the thickness.", "The cut breaks 33.7 Sr–Pd (3.26 Å), 11.2 Pd–Pd (2.78 Å) and 11.2 Sr–Sr (3.40 Å) bonds per nm², for the two new faces together.", "The slab's two sides differ, so its energy and stress are their means, and any pair of numbers is in the order of the terminations.", "The slab is bare and stoichiometric. A learned potential (PET-OMat) chose its cut and starting positions, from which r²SCAN relaxed it, with its middle held. A reconstruction may have been missed, and no other thickness was tried."], "structure": {"origin_choice": 2, "cell": {"a": 7.857}, "sites": [["Sr", "8a", 0.125, 0.125, 0.125], ["Pd", "16d", 0.5, 0.5, 0.5]], "relaxed_in": "r²SCAN", "starting_structure": "a measured one from the Crystallography Open Database", "slab": {"atoms": 18, "thickness_A": 13.6, "surface_cell": {"a": 5.56, "b": 5.56, "gamma": 120.0}}}, "values": {"mean_surface_energy_J_per_m2": 1.05, "work_function_eV": [2.81, 1.95], "mean_tensile_surface_stress_averaged_over_directions_N_per_m": 2.3, "outer_atoms_move_out_from_slab_middle_A": [{"Pd": -0.14}, {"Sr": -0.07}]}, "ground_state": {"method": "r²SCAN", "program": "dft", "energy_above_hull_meV_per_atom": 0, "magnetic_order": "none"}, "notes_on_the_results": {"notes": ["Another cut of this face gives 1.02 J/m²."]}, "run_times": {"this_property": ["The learned potential PET-OMat, first guess at the structure, which DFT may not use (6 atoms): 11 s on 4 vCPUs (Intel Xeon).", "The learned potential PET-OMat, screening and relaxations of candidate slabs, 3 runs (at most 112 atoms): from 34 s (1 face) to 2.2 min (7 faces) on 16 vCPUs, summing to 3.5 min.", "r²SCAN relaxation in a fixed cell, 7 runs (cell with vacuum): from 23 s (18 atoms, 49 k-points, 4 steps) to 83 s (30 atoms, 35 k-points, 4 steps) on 16 vCPUs (AMD EPYC), summing to 5.9 min.", "r²SCAN single point, 10 runs: from 24 s (18 atoms, 100 k-points, cell with vacuum) to 1.7 min (30 atoms, 70 k-points, cell with vacuum) on 16 vCPUs (AMD EPYC), summing to 9.5 min.", "r²SCAN single point, 3 runs (6 atoms): from 52 s (1,500 k-points) to 99 s (1,680 k-points) on 4 vCPUs (AMD EPYC), summing to 3.5 min.", "Together these used 5.3 vCPU-hours.", "These runs were for 7 cuts of its faces together."]}}